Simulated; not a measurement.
{"material": "amorphous SiO₂/largely crystalline HfO₂ with an oxide layer of 75% Tc and 25% Be", "family": "dipole layers between amorphous silica and largely crystalline hafnia", "design": {"dopant": "Be", "codopant": "Tc", "share": 75}, "added_cations_1e14_per_cm2": {"Be": 1.81, "Tc": 5.44}, "method": "Learned potentials made this structure. NEP89 quenched the two films, and PET-MAD relaxed them, and then, with every mass set to 25 u, melted the middle of the stack at 5000 K, held it at 3200 K for 4.5 ps, cooled it to 1400 K in 9 ps and then to 100 K, and relaxed it. r²SCAN at 500 eV (PAW, Γ point, dipole correction) then relaxed it for up to 12 steps, towards 0.12 eV/Å. Atoms tagged 0 stayed where the potentials put them, and those tagged 2 moved as one body. The undoped stacks' and crystalline oxides' values were calculated beforehand in the DFT code, with the same PAW files. A threshold shift is the vacuum step of a blank, which is the same stack with a layer of HfO₂, less this stack's. In trials with Tc alone, no chain of bonds joined the silica to the hafnia in 8 of 11 cells. The shift of such a cell is that of two separate faces with the oxide between them, and not of a bonded gate stack.", "check_against_measurements": "This method missed its check: for six elements, differences between mean shifts were 0.32 V off, where 0.25 was allowed and predicting no change gives 0.44. That supports a large change's direction, and not its size. The other quantities are unchecked. No measured shift was compared for Be. No measured shift was compared for Tc.", "limits": "There is no silicon channel, gate metal or fixed charge, and the layer was put at the interface by hand. The potentials have no explicit long-range electrostatics. PET-MAD's energies favour large dipoles more than r²SCAN's do, so it probably exaggerates differences between layers. The slab's free faces can set its gap. The melt's height is fixed by an assumed volume for each oxide, which the added thickness mostly repeats.", "note": "This is one small glass. Its step scatters from glass to glass by 0.6 to 1.2 V, depending on the layer, so only the mean of many is a prediction. A state's shares are as the DFT code divides it among the atoms, and another division would give other shares.", "zero_of_the_shifts": "The blank only adds HfO₂ to HfO₂, which should shift nothing, yet its vacuum step lies 0.26 ± 0.05 V from that of the stack with no layer, for an unknown cause. So the zero of these shifts is unsure by about that much, and those from the blank were mostly more negative than the measured ones.", "r2SCAN": {"vacuum_step_hafnia_less_silica_eV": -1.947, "slab_gap_eV": 1.015, "highest_filled_state_shares": {"O": 0.94, "Si": 0.0, "Hf": 0.05, "Tc": 0.01, "Be": 0.0}, "lowest_empty_state_shares": {"O": 0.48, "Si": 0.0, "Hf": 0.03, "Tc": 0.49, "Be": 0.0}, "threshold_shift_V": 0.657, "largest_force_left_eV_per_angstrom": 0.114, "dopants": {"Be": {"effective_coordination_number": 3.86, "oxygen_bond_angstrom": 1.634, "share_of_its_oxygens_on_Si": 0.0, "share_of_its_oxygens_on_Hf": 0.75}, "Tc": {"effective_coordination_number": 3.87, "oxygen_bond_angstrom": 1.728, "share_of_its_oxygens_on_Si": 0.0, "share_of_its_oxygens_on_Hf": 0.48}}, "Si_O_Si_bridges": 48, "oxygens_on_one_Si": 0, "O_O_bonds": 0}, "structure_from_the_learned_potentials": {"cell_angstrom": [10.5, 10.5, 31.0], "elements": "O Si O Si O O O Si Si Si Si O O O O O O O Si O O O O O O O O Si Si O O O Si Si Si Si O O O O O Si O Si Si O O Si O O O Si Si Si O O Si O O O O O O O O O O Si Si O O Si O O O Hf Hf O O O O Hf Hf O O Hf O O O Hf Hf O Hf O O O O O O Hf Hf Hf O Hf Hf O O O O O O O O O Hf Hf Hf O O O O Hf Hf O O O Hf O O Hf O Hf Hf O Hf O O O O Hf O O O O O Tc O O Tc O O O O O Be O O Tc O Tc O O Tc Tc O O Be O O O O O O O O", "tags": "0001110010001000011100110010001011000011000011100001111111001111101111101221112211222212211111211122221112111111111222212222221111212121221222221111111111111111111111111111111", "positions_angstrom": [[5.39, 8.342, 5.695], [2.246, 3.444, 5.779], [2.34, 6.485, 7.763], [2.395, 8.988, 11.396], [9.043, 5.312, 10.499], [6.229, 9.304, 12.494], [1.194, 2.421, 5.061], [0.856, 8.887, 6.277], [7.708, 4.606, 9.928], [4.861, 2.137, 6.393], [2.404, 6.354, 6.134], [0.125, 1.775, 7.386], [9.777, 9.419, 10.137], [1.341, 10.381, 5.84], [5.27, 7.155, 8.01], [6.27, 3.005, 6.405], [5.158, 4.375, 8.254], [3.098, 3.839, 9.634], [1.744, 1.372, 11.052], [5.615, 6.744, 12.496], [3.773, 2.955, 5.486], [7.704, 4.504, 8.289], [8.786, 10.006, 12.491], [3.835, 5.034, 11.77], [3.962, 6.274, 5.765], [1.108, 8.76, 7.875], [2.377, 8.084, 10.037], [6.443, 4.4, 7.258], [5.823, 9.786, 6.309], [7.312, 9.922, 5.72], [7.41, 10.424, 10.296], [1.628, 7.661, 5.539], [5.451, 5.272, 11.842], [6.408, 2.684, 11.481], [0.986, 2.712, 8.366], [5.941, 8.342, 8.866], [6.418, 5.698, 6.266], [5.719, 9.681, 7.937], [2.71, 0.069, 11.119], [0.907, 8.943, 12.093], [4.353, 1.982, 7.944], [0.433, 1.247, 5.883], [5.031, 0.62, 5.835], [8.786, 10.09, 6.272], [10.176, 9.928, 11.646], [5.25, 8.336, 10.308], [3.623, 8.463, 12.316], [1.553, 7.498, 8.776], [9.752, 8.802, 6.009], [9.444, 0.815, 5.421], [1.853, 4.984, 5.444], [2.631, 4.147, 11.157], [0.073, 5.197, 9.995], [5.181, 8.208, 11.928], [0.299, 0.935, 11.656], [2.345, 2.679, 11.825], [7.295, 10.385, 11.931], [5.2, 2.546, 10.38], [0.121, 3.906, 9.014], [8.699, 10.322, 7.888], [7.573, 8.205, 9.012], [6.358, 5.374, 10.467], [6.024, 3.897, 12.529], [0.306, 6.624, 9.287], [1.551, 1.714, 9.49], [2.088, 3.343, 7.378], [1.237, 4.987, 11.122], [8.404, 9.591, 9.295], [4.45, 3.16, 9.062], [7.693, 3.118, 10.591], [6.732, 1.354, 12.329], [5.295, 6.881, 6.409], [3.6, 0.472, 22.056], [7.768, 0.505, 25.935], [7.44, 9.255, 24.121], [4.663, 5.89, 21.744], [9.509, 6.052, 18.771], [2.638, 7.926, 18.123], [10.208, 0.51, 25.884], [4.911, 9.261, 23.925], [8.846, 7.634, 22.42], [2.08, 0.513, 20.68], [1.077, 4.005, 24.41], [2.517, 4.004, 25.937], [4.958, 7.509, 25.883], [8.913, 5.755, 25.51], [0.807, 3.932, 22.244], [7.768, 4.005, 25.939], [2.19, 2.255, 24.122], [10.008, 2.286, 21.848], [4.499, 2.499, 18.463], [3.036, 5.796, 20.252], [7.157, 0.571, 20.65], [6.148, 0.69, 22.321], [2.518, 0.504, 25.936], [8.178, 9.245, 20.461], [8.754, 0.395, 22.256], [9.773, 7.443, 14.364], [7.44, 2.256, 24.123], [3.662, 5.754, 25.511], [3.663, 9.253, 25.51], [6.327, 4.006, 24.411], [0.484, 5.213, 20.077], [9.961, 5.602, 21.865], [7.44, 4.054, 20.442], [2.19, 9.255, 24.122], [0.861, 7.083, 22.172], [9.039, 4.804, 14.177], [8.43, 5.929, 20.52], [1.154, 5.464, 14.682], [5.961, 7.516, 22.323], [6.097, 4.001, 22.192], [9.716, 5.876, 16.762], [3.405, 7.444, 22.17], [4.661, 2.294, 21.868], [1.076, 0.505, 24.411], [8.914, 2.255, 25.512], [10.208, 4.01, 25.88], [10.162, 2.262, 23.926], [8.541, 2.039, 20.264], [7.768, 7.505, 25.936], [1.077, 7.505, 24.408], [8.913, 9.255, 25.511], [2.517, 7.503, 25.934], [10.161, 9.264, 23.924], [10.161, 5.764, 23.925], [4.567, 9.056, 21.783], [0.572, 2.333, 20.035], [5.887, 2.327, 20.129], [1.867, 7.38, 20.47], [2.19, 5.753, 24.122], [2.149, 3.969, 20.282], [6.327, 7.505, 24.41], [0.961, 0.869, 22.275], [6.326, 0.504, 24.41], [3.547, 3.986, 21.835], [7.44, 5.754, 24.124], [10.208, 7.51, 25.881], [5.106, 8.681, 17.851], [3.662, 2.254, 25.512], [4.912, 2.261, 23.928], [4.958, 4.009, 25.883], [4.958, 0.506, 25.882], [4.911, 5.764, 23.926], [2.918, 9.569, 16.003], [5.633, 6.858, 18.693], [4.729, 2.676, 16.212], [8.37, 0.087, 15.696], [6.251, 3.551, 16.219], [7.116, 0.244, 18.302], [0.237, 7.505, 19.259], [6.237, 5.025, 15.43], [8.747, 3.903, 22.004], [3.046, 3.747, 18.463], [5.599, 10.002, 18.568], [3.298, 2.047, 20.185], [8.948, 4.024, 18.899], [10.051, 5.896, 14.976], [0.258, 9.345, 21.05], [8.645, 0.196, 17.338], [2.827, 9.186, 20.455], [7.515, 2.612, 15.646], [3.174, 9.478, 17.644], [9.279, 9.186, 21.862], [1.976, 0.02, 18.404], [6.319, 3.655, 17.995], [9.636, 2.608, 19.118], [7.332, 6.923, 18.279], [4.445, 0.504, 18.014], [4.683, 6.047, 17.591], [9.512, 9.33, 17.758], [4.832, 7.564, 20.094], [9.582, 1.604, 17.772], [5.571, 9.956, 20.137], [5.872, 5.398, 19.96]]}, "structure_after_r2SCAN": {"cell_angstrom": [10.5, 10.5, 31.0], "elements": "O Si O Si O O O Si Si Si Si O O O O O O O Si O O O O O O O O Si Si O O O Si Si Si Si O O O O O Si O Si Si O O Si O O O Si Si Si O O Si O O O O O O O O O O Si Si O O Si O O O Hf Hf O O O O Hf Hf O O Hf O O O Hf Hf O Hf O O O O O O Hf Hf Hf O Hf Hf O O O O O O O O O Hf Hf Hf O O O O Hf Hf O O O Hf O O Hf O Hf Hf O Hf O O O O Hf O O O O O Tc O O Tc O O O O O Be O O Tc O Tc O O Tc Tc O O Be O O O O O O O O", "tags": "0001110010001000011100110010001011000011000011100001111111001111101111101221112211222212211111211122221112111111111222212222221111212121221222221111111111111111111111111111111", "positions_angstrom": [[5.39, 8.342, 5.695], [2.246, 3.444, 5.779], [2.34, 6.485, 7.763], [2.396, 8.987, 11.392], [9.045, 5.304, 10.505], [6.231, 9.301, 12.491], [1.194, 2.421, 5.061], [0.856, 8.887, 6.277], [7.713, 4.602, 9.924], [4.861, 2.137, 6.393], [2.404, 6.354, 6.134], [0.125, 1.775, 7.386], [9.776, 9.415, 10.136], [1.341, 10.381, 5.84], [5.27, 7.155, 8.01], [6.27, 3.005, 6.405], [5.158, 4.375, 8.254], [3.099, 3.845, 9.631], [1.749, 1.37, 11.046], [5.61, 6.743, 12.489], [3.773, 2.955, 5.486], [7.704, 4.504, 8.289], [8.786, 10.021, 12.481], [3.833, 5.029, 11.771], [3.962, 6.274, 5.765], [1.108, 8.76, 7.875], [2.378, 8.077, 10.04], [6.443, 4.4, 7.258], [5.823, 9.786, 6.309], [7.312, 9.922, 5.72], [7.409, 10.428, 10.29], [1.628, 7.661, 5.539], [5.448, 5.272, 11.832], [6.404, 2.676, 11.464], [0.986, 2.712, 8.366], [5.941, 8.342, 8.866], [6.418, 5.698, 6.266], [5.719, 9.681, 7.937], [2.712, 0.065, 11.109], [0.909, 8.944, 12.092], [4.353, 1.982, 7.944], [0.433, 1.247, 5.883], [5.031, 0.62, 5.835], [8.786, 10.09, 6.272], [10.178, 9.927, 11.639], [5.246, 8.335, 10.306], [3.625, 8.469, 12.318], [1.553, 7.498, 8.776], [9.752, 8.802, 6.009], [9.444, 0.815, 5.421], [1.853, 4.984, 5.444], [2.63, 4.144, 11.153], [0.074, 5.195, 9.995], [5.182, 8.207, 11.921], [0.304, 0.932, 11.647], [2.352, 2.674, 11.823], [7.293, 10.385, 11.92], [5.191, 2.543, 10.375], [0.121, 3.906, 9.014], [8.699, 10.322, 7.888], [7.572, 8.205, 9.016], [6.364, 5.37, 10.468], [6.014, 3.887, 12.514], [0.307, 6.623, 9.292], [1.561, 1.719, 9.489], [2.088, 3.343, 7.378], [1.232, 4.976, 11.123], [8.403, 9.591, 9.292], [4.446, 3.16, 9.056], [7.69, 3.112, 10.582], [6.721, 1.351, 12.32], [5.295, 6.881, 6.409], [3.534, 0.533, 21.84], [7.692, 0.564, 25.717], [7.364, 9.314, 23.903], [4.587, 5.942, 21.54], [9.446, 6.16, 18.567], [2.517, 7.982, 17.923], [10.132, 0.569, 25.666], [4.835, 9.321, 23.707], [8.825, 7.656, 22.244], [2.024, 0.576, 20.461], [1.001, 4.064, 24.192], [2.441, 4.063, 25.718], [4.882, 7.569, 25.665], [8.837, 5.815, 25.292], [0.739, 3.996, 22.024], [7.692, 4.064, 25.721], [2.114, 2.314, 23.904], [9.943, 2.352, 21.627], [4.405, 2.558, 18.216], [2.98, 5.856, 20.07], [7.083, 0.659, 20.422], [6.09, 0.77, 22.092], [2.442, 0.564, 25.718], [8.07, 9.285, 20.301], [8.703, 0.489, 22.052], [9.685, 7.723, 14.303], [7.364, 2.316, 23.905], [3.586, 5.814, 25.293], [3.587, 9.313, 25.292], [6.251, 4.066, 24.193], [0.435, 5.32, 19.849], [9.902, 5.675, 21.654], [7.392, 4.134, 20.25], [2.114, 9.314, 23.904], [0.825, 7.117, 21.97], [8.961, 5.082, 14.019], [8.352, 6.013, 20.327], [1.107, 5.744, 14.408], [5.898, 7.57, 22.094], [6.02, 4.068, 21.974], [9.776, 6.03, 16.595], [3.343, 7.517, 21.948], [4.59, 2.357, 21.644], [1.0, 0.565, 24.193], [8.838, 2.315, 25.294], [10.132, 4.07, 25.662], [10.086, 2.322, 23.708], [8.479, 2.108, 20.047], [7.692, 7.564, 25.718], [1.002, 7.565, 24.19], [8.837, 9.314, 25.293], [2.441, 7.563, 25.716], [10.086, 9.324, 23.706], [10.085, 5.823, 23.707], [4.504, 9.118, 21.568], [0.488, 2.439, 19.802], [5.826, 2.401, 19.887], [1.801, 7.441, 20.262], [2.114, 5.813, 23.904], [2.078, 4.039, 20.068], [6.251, 7.565, 24.192], [0.886, 0.927, 22.037], [6.251, 0.564, 24.192], [3.472, 4.04, 21.633], [7.364, 5.814, 23.906], [10.133, 7.57, 25.663], [5.032, 8.726, 17.644], [3.587, 2.314, 25.294], [4.836, 2.32, 23.71], [4.882, 4.069, 25.665], [4.882, 0.566, 25.664], [4.835, 5.823, 23.708], [2.862, 9.646, 15.85], [5.564, 6.932, 18.474], [4.447, 2.666, 15.974], [8.243, 0.23, 15.464], [5.941, 3.577, 15.827], [7.059, 0.285, 18.094], [0.124, 7.634, 19.106], [5.809, 5.071, 15.091], [8.688, 3.973, 21.799], [3.0, 3.845, 18.263], [5.525, 10.056, 18.36], [3.225, 2.116, 19.969], [8.852, 4.127, 18.701], [10.016, 6.144, 14.795], [0.155, 9.35, 20.923], [8.571, 0.318, 17.091], [2.772, 9.256, 20.214], [7.181, 2.702, 15.125], [3.067, 9.542, 17.49], [9.154, 9.246, 21.693], [1.864, 0.103, 18.215], [6.179, 3.656, 17.597], [9.548, 2.715, 18.903], [7.262, 7.008, 18.066], [4.357, 0.538, 17.844], [4.637, 6.111, 17.367], [9.503, 9.491, 17.49], [4.743, 7.629, 19.862], [9.438, 1.768, 17.516], [5.517, 10.006, 19.925], [5.811, 5.459, 19.714]]}, "run_times": ["melt and quench of 2 cells with the learned potential PET-MAD, 64 runs (175 atoms): 2,237 to 7,540 s each on 4 vCPUs (AMD EPYC, Intel Xeon).", "r²SCAN relaxation, 126 runs (175 atoms): 213 to 1,659 s each on 16 vCPUs (AMD EPYC, Intel Xeon).", "HSE06 single point, 3 runs (175 atoms): 982 to 1,616 s each on 16 vCPUs (AMD EPYC, Intel Xeon)."]}